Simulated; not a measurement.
{"formula": "Mn3Al2Si3O12", "space_group": "Ia-3d", "property": "relaxed structure and ground state", "method": {"name": "r²SCAN+U (U = 1.7 eV on Mn)", "program": "dft", "in_general": "The crystal is relaxed with density functional theory in a plane-wave PAW code, using r²SCAN+U, with spin. That is r²SCAN, a meta-GGA functional, with Dudarev's U of 1.4 eV on Ti, 1 eV on V, 1 eV on Cr, 1.7 eV on Mn, 2.5 eV on Fe, 2.3 eV on Co, 2.4 eV on Ni, 2.7 eV on Mo and 3 eV on W. DFT starts from a learned potential's guess (PET-MAD or PET-OMat) where that lies near the starting structure, and from the starting structure too where the guess goes far. A few collinear magnetic orders are tried wherever a moment survives, and the relaxation keeps the starting symmetry unless such an order, or an order of the orbitals, lowers it. All this is at 0 K, for perfectly ordered crystals, without zero-point energy, spin–orbit coupling or long-range dispersion forces. Each U acts on the metal's d orbitals, made orthogonal to its neighbours' orbitals. Shinagawa et al. fitted the values to oxides' enthalpies and cathodes' voltages (2026, arXiv:2611.35542), and we refitted V's and Fe's to measured enthalpies, since theirs act on other orbitals and are too strong on these. With a U the d electrons can settle in several states. So where a magnetic ion's electrons have a choice of orbitals, or a magnet has little or no gap, the DFT code searches for the lowest state within the cell. Where its orbitals have less symmetry than the crystal, the atoms are free to follow. Bonding puts some charge into orbitals that are formally empty, most often under 0.4 of an electron for each orbital and spin, but up to about 0.75 in those that point at the anions around trivalent or tetravalent Mn or Ni. So a d shell's printed occupations add up to more than its ion's count, by about 0.3 for a divalent ion in an oxide, 1 for a trivalent one, 2 for a tetravalent one, and 2 to 4.5 where it is formally empty.", "caveats": ["The reference energies of O₂, F₂, Cl₂ and each metal with a U, and most values of U, were fitted to measured formation enthalpies, which may have included this crystal's."]}, "values": {"volume_Å3_per_atom": 9.81, "density_g_per_cm3": 4.19, "formation_energy_eV_per_atom": -2.903, "band_gap_eV": 4.39, "least_direct_gap_eV": 4.45, "magnetic_order": "antiferromagnetic", "net_spin_moment_μB_per_formula_unit": 0.0, "largest_atomic_spin_moment_μB": 4.36}, "structure": {"cell": {"a": 11.623}, "sites": [["Mn", "24c", 0.125, 0, 0.25], ["Al", "16a", 0, 0, 0], ["Si", "24d", 0.375, 0, 0.25], ["O", "96h", 0.0352, 0.0475, 0.6522]], "relaxed_in": "r²SCAN+U (U = 1.7 eV on Mn)", "starting_structure": "a measured one from the Crystallography Open Database", "before_relaxation": {"space_group": "Ia-3d", "cell": {"a": 11.615}, "sites": [["Mn", "24c", 0.125, 0, 0.25], ["Al", "16a", 0, 0, 0], ["Si", "24d", 0.375, 0, 0.25], ["O", "96h", 0.0348, 0.0479, 0.6523]]}}, "measured": ["Measured at 298 K: a = 11.615 Å (Rodehorst et al., American Mineralogist 87, 542, 2002; COD 9002692). The relaxed volume is 0.2% larger. In the measured cell, the relaxed fractional coordinates put every atom within 0.01 Å of its measured place."], "notes_on_the_results": {"notes": ["Relaxed Mn₃Al₂Si₃O₁₂: space group Ia-3d, 80 atoms in the primitive cell, 9.81 Å³ per atom, 4.19 g/cm³", "Neighbours: Mn has 8 O (4 at 2.25 and 4 at 2.41 Å). Al has 6 O at 1.90 Å [AlO₆ octahedron]. Si has 4 O at 1.64 Å [SiO₄ tetrahedron, angles 101 to 114°]. O has 1 Si at 1.64 Å, 1 Al at 1.90 Å (Si–O–Al 133°) and 2 Mn at 2.25 and 2.41 Å. The shortest Mn–Si distance is 2.91 Å, Mn–Al 3.25 Å, Al–Si 3.25 Å, Mn–Mn 3.56 Å and Si–Si 3.56 Å.", "Formation energy: −2.903 eV per atom, from Mn's fitted energy, fcc Al (space group Fm-3m), Si (space group Fd-3m) and O₂'s fitted energy.", "Magnetism: undecided, since the lowest states are too close to rank with confidence. One has a net moment of 5.0 μB per formula unit, and the results here are for another, which is antiferromagnetic, with no net moment. Spins are opposed in 2/3 of the Mn–Mn pairs at 3.56 Å. The moments within atomic spheres, whose radii are about 0.4 of each atom's shortest bond and so grow with it, are Mn ±4.36; O ±0.04 and 0.00 μB.", "This is the lowest state found from 21 collinear starts. On the structure relaxed from parallel spins, rougher runs with fewer k-points give the states these energies in meV per Mn, by the share of Mn–Mn pairs that are opposed: this order (2/3 at 3.56 Å, 1/3 at 5.44 Å, 2/3 at 5.81 Å and 2/3 at 6.50 Å), −3.3; 2/3 at 3.56 Å, 1/3 at 5.44 Å, all at 5.81 Å and half at 6.50 Å, −3.3; 2/3 at 3.56 Å, 5/12 at 5.44 Å, 2/3 at 5.81 Å and half at 6.50 Å, −2.9; 2/3 at 3.56 Å, 1/3 at 5.44 Å, 2/3 at 5.81 Å and 1/3 at 6.50 Å, −2.9; parallel, 0. With the full k-points, and relaxed only where that promised a gain, this state lies 3.3 meV per Mn below parallel spins. Relaxing this order promised next to no gain, so its structure is the one to which the parallel start relaxed. The gap depends on the order: in r²SCAN+U and on the same k-points, the other state, with a net moment of 5.0 μB per formula unit, has a gap that is 0.10 eV narrower. The list leaves out further states, from −2.9 up.", "Occupations of the d shells' natural orbitals, out of 1 for each spin, with U = 1.7 eV on Mn: Mn, majority 1.00 × 5 and minority 0.08, 0.06, 0.05, 0.03, 0.01.", "Band gap (r²SCAN+U): 4.39 eV, indirect, from H to Γ. The least direct gap is 4.45 eV, at Γ."]}, "run_times": {"this_calculation": ["The learned potential PET-OMat, first guess at the structure, which DFT may not use (80 atoms): 19 s on 4 vCPUs (Intel Xeon).", "r²SCAN+U single point, 22 runs (spin-polarised): from 26 s (80 atoms, 2×2×2 k-mesh, light settings) to 7.1 min (80 atoms, 4×4×4 k-mesh) on 4 vCPUs, summing to 27 min.", "r²SCAN+U single point, 3 runs (80 atoms, spin-polarised): from 4 s (2×2×2 k-mesh, light settings) to 5 s (4×4×4 k-mesh) on one H100 GPU, summing to 12 s.", "r²SCAN+U single point (80 atoms, 2×2×2 k-mesh, spin-polarised, light settings): 67 s on 16 vCPUs (Intel Xeon).", "r²SCAN+U relaxation (80 atoms, 3×3×3 k-mesh, spin-polarised, 6 steps): 5 s on one H100 GPU.", "r²SCAN+U single point with band energies (80 atoms, 4×4×4 k-mesh, bands at 14 k-points, spin-polarised): 6 s on one H100 GPU.", "r²SCAN+U single point with band energies (80 atoms, 4×4×4 k-mesh, bands at 8 k-points, spin-polarised): 88 s on 16 vCPUs (Intel Xeon).", "Together these used 2.5 vCPU-hours and 22 s of an H100."]}}